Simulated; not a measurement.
{"formula": "Y5ZrIn6", "space_group": "C2/m", "property": "electric field gradients and quadrupole couplings", "method": {"name": "r²SCAN", "program": "dft", "known_error": "In our tests on 74 crystals, none a known magnet or with a U, 83 quadrupole couplings lay typically 10% from the measured ones, but small ones can be far off, and in four salts with nearly degenerate d orbitals Fe's Mössbauer splittings were mostly 1.6 to 3 times too large."}, "notes": ["The gradients are for atoms at rest. Vzz is the tensor's principal value of largest size. A coupling is the size of eQVzz/h, for the isotope's tabulated quadrupole moment Q (Stone, IAEA, INDC(NDS)-0833, 2021). A site's number counts its element's sites in the structure's order.", "Spin–orbit coupling is left out, which can move the gradients at and beside In. In our tests it moved some heavy elements' by next to nothing, and Bi's in Bi₂Se₃ by over half.", "The gradients are those of the magnetic state, whose order, uneven filling of the orbitals or slight distortion can give a site a gradient or an asymmetry that the structure's symmetry forbids. Where it makes a site's atoms differ, the largest is given. An NQR line leaves out the hyperfine field of that order, which would split it.", "The remaining notes are on the crystal's structure and ground state.", "r²SCAN can give a metal moments that are too large, or that the real one lacks, and can choose the wrong order."], "caution": "Some of these results are doubtful; see the notes after them.", "values": {"sites": {"Y1": {"Vzz_1e21_V_per_m2": -3.59, "asymmetry": 0.66}, "Y2": {"Vzz_1e21_V_per_m2": 0.55, "asymmetry": 0.11}, "Y3": {"Vzz_1e21_V_per_m2": -2.29, "asymmetry": 0.03}, "Zr": {"Vzz_1e21_V_per_m2": 1.36, "asymmetry": 0.47, "isotope": "91Zr", "quadrupole_coupling_size_MHz": 5.8, "highest_NQR_line_MHz": 1.67}, "In1": {"Vzz_1e21_V_per_m2": -13.6, "asymmetry": 0.05, "Vzz_axis": "at 44° to its shortest bond (to Zr)", "isotope": "115In", "quadrupole_coupling_size_MHz": 255, "highest_NQR_line_MHz": 42.4}, "In2": {"Vzz_1e21_V_per_m2": -14.0, "asymmetry": 0.03, "Vzz_axis": "at 44° to its shortest bond (to Zr)", "isotope": "115In", "quadrupole_coupling_size_MHz": 262, "highest_NQR_line_MHz": 43.7}}}, "structure": {"cell": {"a": 16.297, "b": 6.751, "c": 5.597, "beta": 94.22}, "sites": [["Y", "2a", 0, 0, 0], ["Y", "4i", 0.1683, 0, 0.6796], ["Y", "4i", 0.333, 0, 0.3166], ["Zr", "2b", 0, 0.5, 0], ["In", "4h", 0, 0.2599, 0.5], ["In", "8j", 0.161, 0.2556, 0.1808]], "relaxed_in": "r²SCAN", "starting_structure": "a calculated one from the Alexandria database"}, "ground_state": {"method": "r²SCAN", "program": "dft", "energy_above_hull_meV_per_atom": 30, "magnetic_order": "antiferromagnetic"}, "notes_on_the_results": {"notes": ["By Löwdin's projections, In1's p orbital along the axis of Vzz holds 0.94 electrons, and the two across it 0.71 each on average; In2's p orbital along the axis of Vzz holds 0.94 electrons, and the two across it 0.72 each on average. These counts move charge from anions to cations, so they compare only between sites with like neighbours, and to about 0.03 electron. In our tests such counts followed large changes of a gradient, but not always those of about 10%.", "At Y1, Y2, Y3 and Zr, a coarser mesh of k-points may change the gradient by up to a quarter, or by 0.04 × 10²¹ V/m² where it is small.", "The remaining notes are on the crystal's structure and ground state.", "Relaxing the crystal in its magnetic order failed or led to another order, so its structure is not its own minimum."]}, "run_times": {"this_property": ["r²SCAN single point with electric field gradients, 2 runs (24 atoms, spin-polarised): 3.8 min (144 k-points) and 8.6 min (320 k-points) on 16 vCPUs (AMD EPYC).", "r²SCAN single point (24 atoms, 144 k-points, spin-polarised): 4.4 min on 16 vCPUs (AMD EPYC).", "Together these used 4.5 vCPU-hours."]}}